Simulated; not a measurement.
{"material": "amorphous CaZrO₃ on GaN", "family": "amorphous insulators on GaN and silicon carbide", "design": {"channel": "GaN", "host": "Ca", "guest": "Zr", "share": 0.5, "nitrogen": 0}, "what": "one periodic stack of amorphous CaZrO₃ and GaN(0001), with two interfaces", "formula": "Ca22Ga120Zr22H18N120O75", "method": "Quenched from the melt with the learned potential PET-MAD, and partly relaxed in r²SCAN with the channel's inner planes held. The barriers use this stack's line-up, HSE06 edges for the channel, and dielectric-dependent PBE0 edges for the vibrating glass. The channel is two mirrored halves, whose backs are capped with hydrogen and face each other across a gap.", "check_against_measurements": {"summary": "Barriers for holes were compared with 18 photoemission values from three groups, mostly of simple oxides on GaN. A change of insulator within one group's values was 0.63 eV off, against 1.03 eV for predicting no change, but among the metal oxides alone it was hardly better than predicting no change. Barriers for electrons failed the same check (1.6 eV off, no better than no change), and oxynitrides, the interface's own dipole and the other properties are unchecked.", "properties": {"barrier for holes": {"bar": "missed, with an error in a change of 0.63 eV, where 0.5 was allowed and predicting no change gives 1.03", "least_change_taken_as_resolved": "0.65 eV"}}, "failed": {"barrier for electrons": "an error in a change of 1.63 eV, against a bar of 0.50 and 1.60 for predicting no change"}}, "known_limit": "Against 12 measured cases on GaN and SiC, ten of this method's conduction edges were within about 0.8 eV, as often high as low. MgO's was about 3 eV too low, and that of an oxide of Al and Ti 1.5 eV too high. So a change in the barrier for electrons between insulators was no better than predicting none.", "caveats": ["By our own rule, a cell is partly crystallised if its cations' strongest Bragg peak is over half a perfect crystal's. Glassy ones have 0.15 to 0.4 of it, and some lie between.", "The hybrid's gaps of these glasses can miss those of real films by about 2 eV either way. Silica's is 9.9 eV against a measured 8.9 (Afanas'ev and Stesmans, 2000), and MgO's barriers on GaN are 2.3 eV for holes and 0.1 for electrons, against a measured 1.2 and 2.8 (Supardan and colleagues, 2019)."], "against_photoemission": "This very pair wasn't compared. In the check's ZrO₂ on GaN, the insulator's conduction edge over the channel's valence edge is 0.32 eV below one group's measured value, and the barrier for holes is 0.75 eV above one group's measured value. This design may miss by another amount.", "quench_ps": 13.8, "partly_crystallised": false, "strongest_bragg_peak_of_the_cations": 0.378, "barriers_ev": {"electrons": 1.715, "holes": 0.982}, "r2scan_gap_at_one_k_point_ev": 2.267, "largest_force_left_ev_angstrom": 0.087, "structure_from_learned_potential": {"lattice_angstrom": [[9.567, 5.524, 0.0], [-9.567, 5.524, 0.0], [0.0, 0.0, 47.465]], "sites_fractional": [["Ga", 0.9995, 0.5015, 0.5939], ["Ga", 0.1634, 0.8374, 0.592], ["Ga", 0.0008, 0.003, 0.593], ["Ga", 0.1681, 0.3362, 0.5837], ["Ga", 0.3309, 0.674, 0.5924], ["Ga", 0.3602, 0.1796, 0.5901], ["Ga", 0.5024, 0.5095, 0.5897], ["Ga", 0.6661, 0.8381, 0.5923], ["Ga", 0.5033, 0.0031, 0.59], ["Ga", 0.6481, 0.3312, 0.5893], ["Ga", 0.8342, 0.6727, 0.5928], ["Ga", 0.8364, 0.1735, 0.5928], ["N", 0.1633, 0.6703, 0.5782], ["N", 0.3339, 0.0017, 0.578], ["N", 0.1769, 0.1703, 0.5801], ["N", 0.3326, 0.5075, 0.5779], ["N", 0.4999, 0.8342, 0.5771], ["N", 0.4991, 0.3493, 0.573], ["N", 0.6702, 0.6749, 0.5776], ["N", 0.835, 0.0056, 0.5788], ["N", 0.6698, 0.1731, 0.5775], ["N", 0.8281, 0.4993, 0.5803], ["N", 0.9984, 0.8374, 0.5776], ["N", 0.0012, 0.3367, 0.577], ["Ga", 0.1662, 0.667, 0.5372], ["Ga", 0.3329, 0.999, 0.5365], ["Ga", 0.1678, 0.1647, 0.5364], ["Ga", 0.3354, 0.5031, 0.5358], ["Ga", 0.5004, 0.8331, 0.5365], ["Ga", 0.5001, 0.3351, 0.5339], ["Ga", 0.6682, 0.6685, 0.5367], ["Ga", 0.8331, 0.0004, 0.5374], ["Ga", 0.6674, 0.1673, 0.5365], ["Ga", 0.8329, 0.5005, 0.5377], ["Ga", 0.9995, 0.8334, 0.5368], ["Ga", 0.9976, 0.3336, 0.5358], ["N", 0.0, 0.5, 0.5229], ["N", 0.1667, 0.8333, 0.5229], ["N", 0.0, 0.0, 0.5229], ["N", 0.1667, 0.3333, 0.5229], ["N", 0.3333, 0.6667, 0.5229], ["N", 0.3333, 0.1667, 0.5229], ["N", 0.5, 0.5, 0.5229], ["N", 0.6667, 0.8333, 0.5229], ["N", 0.5, 0.0, 0.5229], ["N", 0.6667, 0.3333, 0.5229], ["N", 0.8333, 0.6667, 0.5229], ["N", 0.8333, 0.1667, 0.5229], ["Ga", 0.0, 0.5, 0.4817], ["Ga", 0.1667, 0.8333, 0.4817], ["Ga", 0.0, 0.0, 0.4817], ["Ga", 0.1667, 0.3333, 0.4817], ["Ga", 0.3333, 0.6667, 0.4817], ["Ga", 0.3333, 0.1667, 0.4817], ["Ga", 0.5, 0.5, 0.4817], ["Ga", 0.6667, 0.8333, 0.4817], ["Ga", 0.5, 0.0, 0.4817], ["Ga", 0.6667, 0.3333, 0.4817], ["Ga", 0.8333, 0.6667, 0.4817], ["Ga", 0.8333, 0.1667, 0.4817], ["N", 0.1667, 0.6667, 0.4682], ["N", 0.3333, 1.0, 0.4682], ["N", 0.1667, 0.1667, 0.4682], ["N", 0.3333, 0.5, 0.4682], ["N", 0.5, 0.8333, 0.4682], ["N", 0.5, 0.3333, 0.4682], ["N", 0.6667, 0.6667, 0.4682], ["N", 0.8333, 1.0, 0.4682], ["N", 0.6667, 0.1667, 0.4682], ["N", 0.8333, 0.5, 0.4682], ["N", 0.0, 0.8333, 0.4682], ["N", 1.0, 0.3333, 0.4682], ["Ga", 0.1667, 0.6667, 0.427], ["Ga", 0.3333, 1.0, 0.427], ["Ga", 0.1667, 0.1667, 0.427], ["Ga", 0.3333, 0.5, 0.427], ["Ga", 0.5, 0.8333, 0.427], ["Ga", 0.5, 0.3333, 0.427], ["Ga", 0.6667, 0.6667, 0.427], ["Ga", 0.8333, 1.0, 0.427], ["Ga", 0.6667, 0.1667, 0.427], ["Ga", 0.8333, 0.5, 0.427], ["Ga", 0.0, 0.8333, 0.427], ["Ga", 1.0, 0.3333, 0.427], ["N", 0.0, 0.5, 0.4135], ["N", 0.1667, 0.8333, 0.4135], ["N", 0.0, 0.0, 0.4135], ["N", 0.1667, 0.3333, 0.4135], ["N", 0.3333, 0.6667, 0.4135], ["N", 0.3333, 0.1667, 0.4135], ["N", 0.5, 0.5, 0.4135], ["N", 0.6667, 0.8333, 0.4135], ["N", 0.5, 0.0, 0.4135], ["N", 0.6667, 0.3333, 0.4135], ["N", 0.8333, 0.6667, 0.4135], ["N", 0.8333, 0.1667, 0.4135], ["Ga", 0.0, 0.5, 0.3723], ["Ga", 0.1667, 0.8333, 0.3723], ["Ga", 0.0, 0.0, 0.3723], ["Ga", 0.1667, 0.3333, 0.3723], ["Ga", 0.3333, 0.6667, 0.3723], ["Ga", 0.3333, 0.1667, 0.3723], ["Ga", 0.5, 0.5, 0.3723], ["Ga", 0.6667, 0.8333, 0.3723], ["Ga", 0.5, 0.0, 0.3723], ["Ga", 0.6667, 0.3333, 0.3723], ["Ga", 0.8333, 0.6667, 0.3723], ["Ga", 0.8333, 0.1667, 0.3723], ["N", 0.1667, 0.6667, 0.3588], ["N", 0.3333, 1.0, 0.3588], ["N", 0.1667, 0.1667, 0.3588], ["N", 0.3333, 0.5, 0.3588], ["N", 0.5, 0.8333, 0.3588], ["N", 0.5, 0.3333, 0.3588], ["N", 0.6667, 0.6667, 0.3588], ["N", 0.8333, 1.0, 0.3588], ["N", 0.6667, 0.1667, 0.3588], ["N", 0.8333, 0.5, 0.3588], ["N", 0.0, 0.8333, 0.3588], ["N", 1.0, 0.3333, 0.3588], ["H", 0.3333, 1.0, 0.3373], ["H", 0.1667, 0.1667, 0.3373], ["H", 0.3333, 0.5, 0.3373], ["H", 0.5, 0.8333, 0.3373], ["H", 0.6667, 0.6667, 0.3373], ["H", 0.6667, 0.1667, 0.3373], ["H", 0.8333, 0.5, 0.3373], ["H", 0.0, 0.8333, 0.3373], ["H", 1.0, 0.3333, 0.3373], ["Ga", 0.0028, 0.5064, 0.999], ["Ga", 0.169, 0.8386, 0.999], ["Ga", 0.9982, 0.0001, 0.9976], ["Ga", 0.1665, 0.3359, 0.9995], ["Ga", 0.3338, 0.6711, 0.0005], ["Ga", 0.3299, 0.1674, 0.9995], ["Ga", 0.4999, 0.4954, 0.0013], ["Ga", 0.6629, 0.8283, 0.0004], ["Ga", 0.496, 0.0012, 0.0022], ["Ga", 0.6707, 0.3287, 0.0016], ["Ga", 0.8286, 0.6595, 0.9984], ["Ga", 0.83, 0.1625, 0.0009], ["N", 0.1671, 0.6706, 0.0134], ["N", 0.3302, 0.0023, 0.0143], ["N", 0.1628, 0.1671, 0.013], ["N", 0.3339, 0.5022, 0.0129], ["N", 0.4997, 0.8344, 0.0139], ["N", 0.5006, 0.3287, 0.0138], ["N", 0.6655, 0.6641, 0.0135], ["N", 0.832, 0.9962, 0.0131], ["N", 0.6661, 0.1629, 0.0151], ["N", 0.8358, 0.5001, 0.0137], ["N", 0.9968, 0.8314, 0.0111], ["N", 0.9981, 0.3351, 0.012], ["Ga", 0.1666, 0.6674, 0.0545], ["Ga", 0.3324, 0.0002, 0.055], ["Ga", 0.1659, 0.1664, 0.0542], ["Ga", 0.3333, 0.5003, 0.0545], ["Ga", 0.5004, 0.8334, 0.055], ["Ga", 0.4997, 0.3319, 0.0548], ["Ga", 0.667, 0.6664, 0.0547], ["Ga", 0.8338, 0.9994, 0.0544], ["Ga", 0.6668, 0.1663, 0.0555], ["Ga", 0.8342, 0.5006, 0.0547], ["Ga", 0.9995, 0.8332, 0.0535], ["Ga", 0.9999, 0.334, 0.0541], ["N", 0.0, 0.5, 0.0682], ["N", 0.1667, 0.8333, 0.0682], ["N", 0.0, 0.0, 0.0682], ["N", 0.1667, 0.3333, 0.0682], ["N", 0.3333, 0.6667, 0.0682], ["N", 0.3333, 0.1667, 0.0682], ["N", 0.5, 0.5, 0.0682], ["N", 0.6667, 0.8333, 0.0682], ["N", 0.5, 0.0, 0.0682], ["N", 0.6667, 0.3333, 0.0682], ["N", 0.8333, 0.6667, 0.0682], ["N", 0.8333, 0.1667, 0.0682], ["Ga", 0.0, 0.5, 0.1094], ["Ga", 0.1667, 0.8333, 0.1094], ["Ga", 0.0, 0.0, 0.1094], ["Ga", 0.1667, 0.3333, 0.1094], ["Ga", 0.3333, 0.6667, 0.1094], ["Ga", 0.3333, 0.1667, 0.1094], ["Ga", 0.5, 0.5, 0.1094], ["Ga", 0.6667, 0.8333, 0.1094], ["Ga", 0.5, 0.0, 0.1094], ["Ga", 0.6667, 0.3333, 0.1094], ["Ga", 0.8333, 0.6667, 0.1094], ["Ga", 0.8333, 0.1667, 0.1094], ["N", 0.1667, 0.6667, 0.1229], ["N", 0.3333, 1.0, 0.1229], ["N", 0.1667, 0.1667, 0.1229], ["N", 0.3333, 0.5, 0.1229], ["N", 0.5, 0.8333, 0.1229], ["N", 0.5, 0.3333, 0.1229], ["N", 0.6667, 0.6667, 0.1229], ["N", 0.8333, 1.0, 0.1229], ["N", 0.6667, 0.1667, 0.1229], ["N", 0.8333, 0.5, 0.1229], ["N", 0.0, 0.8333, 0.1229], ["N", 1.0, 0.3333, 0.1229], ["Ga", 0.1667, 0.6667, 0.1642], ["Ga", 0.3333, 1.0, 0.1642], ["Ga", 0.1667, 0.1667, 0.1642], ["Ga", 0.3333, 0.5, 0.1642], ["Ga", 0.5, 0.8333, 0.1642], ["Ga", 0.5, 0.3333, 0.1642], ["Ga", 0.6667, 0.6667, 0.1642], ["Ga", 0.8333, 1.0, 0.1642], ["Ga", 0.6667, 0.1667, 0.1642], ["Ga", 0.8333, 0.5, 0.1642], ["Ga", 0.0, 0.8333, 0.1642], ["Ga", 1.0, 0.3333, 0.1642], ["N", 0.0, 0.5, 0.1776], ["N", 0.1667, 0.8333, 0.1776], ["N", 0.0, 0.0, 0.1776], ["N", 0.1667, 0.3333, 0.1776], ["N", 0.3333, 0.6667, 0.1776], ["N", 0.3333, 0.1667, 0.1776], ["N", 0.5, 0.5, 0.1776], ["N", 0.6667, 0.8333, 0.1776], ["N", 0.5, 0.0, 0.1776], ["N", 0.6667, 0.3333, 0.1776], ["N", 0.8333, 0.6667, 0.1776], ["N", 0.8333, 0.1667, 0.1776], ["Ga", 0.0, 0.5, 0.2189], ["Ga", 0.1667, 0.8333, 0.2189], ["Ga", 0.0, 0.0, 0.2189], ["Ga", 0.1667, 0.3333, 0.2189], ["Ga", 0.3333, 0.6667, 0.2189], ["Ga", 0.3333, 0.1667, 0.2189], ["Ga", 0.5, 0.5, 0.2189], ["Ga", 0.6667, 0.8333, 0.2189], ["Ga", 0.5, 0.0, 0.2189], ["Ga", 0.6667, 0.3333, 0.2189], ["Ga", 0.8333, 0.6667, 0.2189], ["Ga", 0.8333, 0.1667, 0.2189], ["N", 0.1667, 0.6667, 0.2324], ["N", 0.3333, 1.0, 0.2324], ["N", 0.1667, 0.1667, 0.2324], ["N", 0.3333, 0.5, 0.2324], ["N", 0.5, 0.8333, 0.2324], ["N", 0.5, 0.3333, 0.2324], ["N", 0.6667, 0.6667, 0.2324], ["N", 0.8333, 1.0, 0.2324], ["N", 0.6667, 0.1667, 0.2324], ["N", 0.8333, 0.5, 0.2324], ["N", 0.0, 0.8333, 0.2324], ["N", 1.0, 0.3333, 0.2324], ["H", 0.3333, 1.0, 0.2538], ["H", 0.1667, 0.1667, 0.2538], ["H", 0.3333, 0.5, 0.2538], ["H", 0.5, 0.8333, 0.2538], ["H", 0.6667, 0.6667, 0.2538], ["H", 0.6667, 0.1667, 0.2538], ["H", 0.8333, 0.5, 0.2538], ["H", 0.0, 0.8333, 0.2538], ["H", 1.0, 0.3333, 0.2538], ["Ca", 0.1596, 0.7099, 0.7251], ["O", 0.5417, 0.8551, 0.7926], ["Zr", 0.2999, 0.9685, 0.825], ["Zr", 0.6026, 0.3313, 0.7089], ["O", 0.648, 0.9849, 0.6824], ["O", 0.3408, 0.8639, 0.6803], ["Ca", 0.6653, 0.2057, 0.6491], ["Ca", 0.9859, 0.6778, 0.8086], ["Ca", 0.0921, 0.0988, 0.8251], ["O", 0.9667, 0.9618, 0.8638], ["O", 0.0057, 0.2214, 0.9075], ["O", 0.6562, 0.1524, 0.7951], ["O", 0.5109, 0.5092, 0.6281], ["O", 0.1358, 0.8374, 0.6303], ["Zr", 0.655, 0.6523, 0.6548], ["O", 0.4878, 0.2382, 0.9149], ["Zr", 0.724, 0.3387, 0.7735], ["O", 0.5845, 0.6283, 0.8109], ["O", 0.6509, 0.8232, 0.6316], ["O", 0.6463, 0.8201, 0.9609], ["O", 0.017, 0.4926, 0.6311], ["O", 0.8521, 0.1939, 0.6309], ["O", 0.448, 0.7493, 0.7301], ["O", 0.7736, 0.1724, 0.8554], ["O", 0.9776, 0.8801, 0.7986], ["O", 0.0087, 0.7369, 0.7523], ["Zr", 0.1333, 0.9293, 0.7675], ["O", 0.8689, 0.4497, 0.8016], ["Ca", 0.3741, 0.5321, 0.9372], ["O", 0.7128, 0.7601, 0.7421], ["O", 0.508, 0.241, 0.6191], ["Zr", 0.1303, 0.1803, 0.9352], ["O", 0.7679, 0.9694, 0.911], ["Zr", 0.8694, 0.0774, 0.8742], ["O", 0.9473, 0.1822, 0.6951], ["Zr", 0.6385, 0.4407, 0.9417], ["Ca", 0.6312, 0.2019, 0.8827], ["O", 0.511, 0.6884, 0.6799], ["Ca", 0.8378, 0.674, 0.7204], ["O", 0.7801, 0.6048, 0.8418], ["Zr", 0.8019, 0.1993, 0.7194], ["O", 0.2278, 0.8355, 0.7931], ["O", 0.9402, 0.7375, 0.8989], ["Ca", 0.838, 0.0225, 0.657], ["O", 0.1737, 0.3435, 0.9602], ["Ca", 0.7837, 0.8087, 0.8305], ["O", 0.7913, 0.4127, 0.9058], ["O", 0.0273, 0.7378, 0.6879], ["O", 0.6712, 0.8965, 0.8564], ["Ca", 0.038, 0.3596, 0.6637], ["O", 0.3312, 0.6839, 0.9611], ["O", 0.832, 0.6937, 0.6321], ["Ca", 0.4243, 0.834, 0.8813], ["Ca", 0.9004, 0.3378, 0.9369], ["Ca", 0.1793, 0.4055, 0.8774], ["O", 0.6082, 0.1845, 0.736], ["Ca", 0.8586, 0.9643, 0.7679], ["O", 0.808, 0.8177, 0.6816], ["Zr", 0.1074, 0.905, 0.8818], ["O", 0.0288, 0.537, 0.9592], ["O", 0.5335, 0.0102, 0.911], ["O", 0.9947, 0.0097, 0.958], ["O", 0.2885, 0.945, 0.7368], ["O", 0.7181, 0.0073, 0.7387], ["Ca", 0.8189, 0.8059, 0.9334], ["Ca", 0.4092, 0.316, 0.6562], ["Ca", 0.5054, 0.6578, 0.77], ["O", 0.0407, 0.2428, 0.8483], ["O", 0.0925, 0.0762, 0.7513], ["Zr", 0.5621, 0.4595, 0.8273], ["O", 0.2614, 0.3747, 0.6783], ["Zr", 0.328, 0.0298, 0.6974], ["O", 0.5846, 0.3624, 0.8646], ["O", 0.5519, 0.3562, 0.7926], ["O", 0.4935, 0.0118, 0.9633], ["Zr", 0.3362, 0.5389, 0.7047], ["O", 0.2959, 0.3482, 0.9074], ["O", 0.0001, 0.005, 0.6314], ["O", 0.7921, 0.6239, 0.9601], ["O", 0.4983, 0.4663, 0.9627], ["O", 0.49, 0.1772, 0.6761], ["O", 0.167, 0.5495, 0.6965], ["Zr", 0.0093, 0.858, 0.6581], ["O", 0.2561, 0.6127, 0.9048], ["Zr", 0.3635, 0.0401, 0.9352], ["O", 0.8824, 0.3135, 0.7528], ["Zr", 0.1878, 0.691, 0.9375], ["O", 0.3854, 0.2283, 0.7185], ["Ca", 0.5016, 0.973, 0.7587], ["O", 0.2521, 0.865, 0.9067], ["O", 0.2001, 0.856, 0.9599], ["Zr", 0.6414, 0.8385, 0.7129], ["Zr", 0.6383, 0.9932, 0.8221], ["O", 0.6472, 0.5747, 0.9084], ["O", 0.6141, 0.4908, 0.6819], ["O", 0.3047, 0.1524, 0.9607], ["O", 0.1383, 0.8144, 0.8476], ["Ca", 0.1506, 0.6749, 0.6571], ["Ca", 0.3594, 0.275, 0.7635], ["O", 0.2713, 0.0954, 0.7971], ["Zr", 0.3762, 0.265, 0.8812], ["O", 0.1672, 0.0361, 0.6798], ["Ca", 0.1476, 0.1915, 0.71], ["O", 0.2651, 0.0884, 0.8563], ["O", 0.8079, 0.1437, 0.9619], ["O", 0.2036, 0.0756, 0.9092], ["O", 0.6997, 0.3286, 0.9631], ["O", 0.3366, 0.6938, 0.6307], ["O", 0.8426, 0.0411, 0.8105], ["O", 0.3714, 0.3867, 0.8486], ["O", 0.5277, 0.9978, 0.6278], ["O", 0.3389, 0.4538, 0.7415], ["Ca", 0.9056, 0.2753, 0.8164], ["O", 0.7707, 0.3202, 0.6905], ["Zr", 0.4847, 0.849, 0.655], ["Zr", 0.777, 0.5566, 0.883], ["Zr", 0.6521, 0.9852, 0.942], ["O", 0.4671, 0.9856, 0.8449], ["O", 0.7051, 0.4604, 0.7411]]}, "structure_after_r2scan": {"lattice_angstrom": [[9.567, 5.524, 0.0], [-9.567, 5.524, 0.0], [0.0, 0.0, 47.465]], "sites_fractional": [["Ga", 0.9989, 0.4976, 0.5941], ["Ga", 0.1625, 0.8336, 0.5923], ["Ga", 0.0001, 0.9992, 0.5935], ["Ga", 0.168, 0.3344, 0.5843], ["Ga", 0.3308, 0.671, 0.5925], ["Ga", 0.3594, 0.1762, 0.5901], ["Ga", 0.5014, 0.5053, 0.59], ["Ga", 0.665, 0.8334, 0.5928], ["Ga", 0.5029, 0.9996, 0.5908], ["Ga", 0.648, 0.3283, 0.5892], ["Ga", 0.8334, 0.669, 0.5929], ["Ga", 0.8363, 0.1697, 0.5931], ["N", 0.1629, 0.6671, 0.5784], ["N", 0.3337, 0.9985, 0.5783], ["N", 0.1761, 0.1677, 0.5804], ["N", 0.3328, 0.5051, 0.5779], ["N", 0.5, 0.8317, 0.5773], ["N", 0.4985, 0.3457, 0.5731], ["N", 0.6694, 0.671, 0.5778], ["N", 0.8342, 0.0015, 0.579], ["N", 0.669, 0.1697, 0.5778], ["N", 0.828, 0.4967, 0.5803], ["N", 0.9981, 0.8342, 0.5779], ["N", 0.0006, 0.3333, 0.5771], ["Ga", 0.1661, 0.6667, 0.5374], ["Ga", 0.333, 0.9985, 0.5368], ["Ga", 0.1677, 0.1645, 0.5367], ["Ga", 0.3353, 0.5029, 0.536], ["Ga", 0.5005, 0.8329, 0.5367], ["Ga", 0.5001, 0.335, 0.534], ["Ga", 0.668, 0.6681, 0.5369], ["Ga", 0.8328, 0.9998, 0.5376], ["Ga", 0.6674, 0.1668, 0.5367], ["Ga", 0.8328, 0.5001, 0.5378], ["Ga", 0.9994, 0.833, 0.537], ["Ga", 0.9977, 0.3334, 0.536], ["N", 0.0, 0.5, 0.5229], ["N", 0.1667, 0.8333, 0.5229], ["N", 0.0, 0.0, 0.5229], ["N", 0.1667, 0.3333, 0.5229], ["N", 0.3333, 0.6667, 0.5229], ["N", 0.3333, 0.1667, 0.5229], ["N", 0.5, 0.5, 0.5229], ["N", 0.6667, 0.8333, 0.5229], ["N", 0.5, 0.0, 0.5229], ["N", 0.6667, 0.3333, 0.5229], ["N", 0.8333, 0.6667, 0.5229], ["N", 0.8333, 0.1667, 0.5229], ["Ga", 0.0, 0.5, 0.4817], ["Ga", 0.1667, 0.8333, 0.4817], ["Ga", 0.0, 0.0, 0.4817], ["Ga", 0.1667, 0.3333, 0.4817], ["Ga", 0.3333, 0.6667, 0.4817], ["Ga", 0.3333, 0.1667, 0.4817], ["Ga", 0.5, 0.5, 0.4817], ["Ga", 0.6667, 0.8333, 0.4817], ["Ga", 0.5, 0.0, 0.4817], ["Ga", 0.6667, 0.3333, 0.4817], ["Ga", 0.8333, 0.6667, 0.4817], ["Ga", 0.8333, 0.1667, 0.4817], ["N", 0.1667, 0.6667, 0.4682], ["N", 0.3333, 1.0, 0.4682], ["N", 0.1667, 0.1667, 0.4682], ["N", 0.3333, 0.5, 0.4682], ["N", 0.5, 0.8333, 0.4682], ["N", 0.5, 0.3333, 0.4682], ["N", 0.6667, 0.6667, 0.4682], ["N", 0.8333, 1.0, 0.4682], ["N", 0.6667, 0.1667, 0.4682], ["N", 0.8333, 0.5, 0.4682], ["N", 0.0, 0.8333, 0.4682], ["N", 1.0, 0.3333, 0.4682], ["Ga", 0.1667, 0.6667, 0.427], ["Ga", 0.3333, 1.0, 0.427], ["Ga", 0.1667, 0.1667, 0.427], ["Ga", 0.3333, 0.5, 0.427], ["Ga", 0.5, 0.8333, 0.427], ["Ga", 0.5, 0.3333, 0.427], ["Ga", 0.6667, 0.6667, 0.427], ["Ga", 0.8333, 1.0, 0.427], ["Ga", 0.6667, 0.1667, 0.427], ["Ga", 0.8333, 0.5, 0.427], ["Ga", 0.0, 0.8333, 0.427], ["Ga", 1.0, 0.3333, 0.427], ["N", 0.0, 0.5, 0.4135], ["N", 0.1667, 0.8333, 0.4135], ["N", 0.0, 0.0, 0.4135], ["N", 0.1667, 0.3333, 0.4135], ["N", 0.3333, 0.6667, 0.4135], ["N", 0.3333, 0.1667, 0.4135], ["N", 0.5, 0.5, 0.4135], ["N", 0.6667, 0.8333, 0.4135], ["N", 0.5, 0.0, 0.4135], ["N", 0.6667, 0.3333, 0.4135], ["N", 0.8333, 0.6667, 0.4135], ["N", 0.8333, 0.1667, 0.4135], ["Ga", 0.0, 0.5, 0.3723], ["Ga", 0.1667, 0.8333, 0.3723], ["Ga", 0.0, 0.0, 0.3723], ["Ga", 0.1667, 0.3333, 0.3723], ["Ga", 0.3333, 0.6667, 0.3723], ["Ga", 0.3333, 0.1667, 0.3723], ["Ga", 0.5, 0.5, 0.3723], ["Ga", 0.6667, 0.8333, 0.3723], ["Ga", 0.5, 0.0, 0.3723], ["Ga", 0.6667, 0.3333, 0.3723], ["Ga", 0.8333, 0.6667, 0.3723], ["Ga", 0.8333, 0.1667, 0.3723], ["N", 0.1667, 0.6667, 0.3588], ["N", 0.3333, 1.0, 0.3588], ["N", 0.1667, 0.1667, 0.3588], ["N", 0.3333, 0.5, 0.3588], ["N", 0.5, 0.8333, 0.3588], ["N", 0.5, 0.3333, 0.3588], ["N", 0.6667, 0.6667, 0.3588], ["N", 0.8333, 1.0, 0.3588], ["N", 0.6667, 0.1667, 0.3588], ["N", 0.8333, 0.5, 0.3588], ["N", 0.0, 0.8333, 0.3588], ["N", 1.0, 0.3333, 0.3588], ["H", 0.3333, 1.0, 0.3373], ["H", 0.1667, 0.1667, 0.3373], ["H", 0.3333, 0.5, 0.3373], ["H", 0.5, 0.8333, 0.3373], ["H", 0.6667, 0.6667, 0.3373], ["H", 0.6667, 0.1667, 0.3373], ["H", 0.8333, 0.5, 0.3373], ["H", 0.0, 0.8333, 0.3373], ["H", 1.0, 0.3333, 0.3373], ["Ga", 0.0032, 0.5048, 0.9988], ["Ga", 0.1702, 0.8366, 0.9988], ["Ga", 0.9988, 0.9984, 0.9976], ["Ga", 0.1668, 0.3334, 0.9992], ["Ga", 0.3348, 0.6697, 0.0002], ["Ga", 0.3307, 0.1652, 0.9992], ["Ga", 0.5009, 0.4938, 0.001], ["Ga", 0.6637, 0.8269, 0.0004], ["Ga", 0.4974, 0.0006, 0.0022], ["Ga", 0.6718, 0.3282, 0.0015], ["Ga", 0.8291, 0.6581, 0.9984], ["Ga", 0.8303, 0.1613, 0.0008], ["N", 0.1681, 0.669, 0.0133], ["N", 0.3311, 0.0007, 0.0143], ["N", 0.1639, 0.1656, 0.0129], ["N", 0.3345, 0.5004, 0.0127], ["N", 0.5005, 0.8333, 0.0139], ["N", 0.5013, 0.3272, 0.0138], ["N", 0.666, 0.6627, 0.0136], ["N", 0.8328, 0.9951, 0.0131], ["N", 0.6672, 0.1624, 0.0151], ["N", 0.8369, 0.4992, 0.0138], ["N", 0.998, 0.83, 0.0111], ["N", 0.9989, 0.3336, 0.012], ["Ga", 0.1666, 0.6672, 0.0544], ["Ga", 0.3325, 0.0002, 0.0549], ["Ga", 0.166, 0.1662, 0.0541], ["Ga", 0.3334, 0.5001, 0.0543], ["Ga", 0.5002, 0.8332, 0.0549], ["Ga", 0.4998, 0.3318, 0.0547], ["Ga", 0.667, 0.6663, 0.0546], ["Ga", 0.8337, 0.9992, 0.0543], ["Ga", 0.6669, 0.1663, 0.0555], ["Ga", 0.8344, 0.5006, 0.0546], ["Ga", 0.9996, 0.833, 0.0534], ["Ga", 1.0, 0.3339, 0.054], ["N", 0.0, 0.5, 0.0682], ["N", 0.1667, 0.8333, 0.0682], ["N", 0.0, 0.0, 0.0682], ["N", 0.1667, 0.3333, 0.0682], ["N", 0.3333, 0.6667, 0.0682], ["N", 0.3333, 0.1667, 0.0682], ["N", 0.5, 0.5, 0.0682], ["N", 0.6667, 0.8333, 0.0682], ["N", 0.5, 0.0, 0.0682], ["N", 0.6667, 0.3333, 0.0682], ["N", 0.8333, 0.6667, 0.0682], ["N", 0.8333, 0.1667, 0.0682], ["Ga", 0.0, 0.5, 0.1094], ["Ga", 0.1667, 0.8333, 0.1094], ["Ga", 0.0, 0.0, 0.1094], ["Ga", 0.1667, 0.3333, 0.1094], ["Ga", 0.3333, 0.6667, 0.1094], ["Ga", 0.3333, 0.1667, 0.1094], ["Ga", 0.5, 0.5, 0.1094], ["Ga", 0.6667, 0.8333, 0.1094], ["Ga", 0.5, 0.0, 0.1094], ["Ga", 0.6667, 0.3333, 0.1094], ["Ga", 0.8333, 0.6667, 0.1094], ["Ga", 0.8333, 0.1667, 0.1094], ["N", 0.1667, 0.6667, 0.1229], ["N", 0.3333, 1.0, 0.1229], ["N", 0.1667, 0.1667, 0.1229], ["N", 0.3333, 0.5, 0.1229], ["N", 0.5, 0.8333, 0.1229], ["N", 0.5, 0.3333, 0.1229], ["N", 0.6667, 0.6667, 0.1229], ["N", 0.8333, 1.0, 0.1229], ["N", 0.6667, 0.1667, 0.1229], ["N", 0.8333, 0.5, 0.1229], ["N", 0.0, 0.8333, 0.1229], ["N", 1.0, 0.3333, 0.1229], ["Ga", 0.1667, 0.6667, 0.1642], ["Ga", 0.3333, 1.0, 0.1642], ["Ga", 0.1667, 0.1667, 0.1642], ["Ga", 0.3333, 0.5, 0.1642], ["Ga", 0.5, 0.8333, 0.1642], ["Ga", 0.5, 0.3333, 0.1642], ["Ga", 0.6667, 0.6667, 0.1642], ["Ga", 0.8333, 1.0, 0.1642], ["Ga", 0.6667, 0.1667, 0.1642], ["Ga", 0.8333, 0.5, 0.1642], ["Ga", 0.0, 0.8333, 0.1642], ["Ga", 1.0, 0.3333, 0.1642], ["N", 0.0, 0.5, 0.1776], ["N", 0.1667, 0.8333, 0.1776], ["N", 0.0, 0.0, 0.1776], ["N", 0.1667, 0.3333, 0.1776], ["N", 0.3333, 0.6667, 0.1776], ["N", 0.3333, 0.1667, 0.1776], ["N", 0.5, 0.5, 0.1776], ["N", 0.6667, 0.8333, 0.1776], ["N", 0.5, 0.0, 0.1776], ["N", 0.6667, 0.3333, 0.1776], ["N", 0.8333, 0.6667, 0.1776], ["N", 0.8333, 0.1667, 0.1776], ["Ga", 0.0, 0.5, 0.2189], ["Ga", 0.1667, 0.8333, 0.2189], ["Ga", 0.0, 0.0, 0.2189], ["Ga", 0.1667, 0.3333, 0.2189], ["Ga", 0.3333, 0.6667, 0.2189], ["Ga", 0.3333, 0.1667, 0.2189], ["Ga", 0.5, 0.5, 0.2189], ["Ga", 0.6667, 0.8333, 0.2189], ["Ga", 0.5, 0.0, 0.2189], ["Ga", 0.6667, 0.3333, 0.2189], ["Ga", 0.8333, 0.6667, 0.2189], ["Ga", 0.8333, 0.1667, 0.2189], ["N", 0.1667, 0.6667, 0.2324], ["N", 0.3333, 1.0, 0.2324], ["N", 0.1667, 0.1667, 0.2324], ["N", 0.3333, 0.5, 0.2324], ["N", 0.5, 0.8333, 0.2324], ["N", 0.5, 0.3333, 0.2324], ["N", 0.6667, 0.6667, 0.2324], ["N", 0.8333, 1.0, 0.2324], ["N", 0.6667, 0.1667, 0.2324], ["N", 0.8333, 0.5, 0.2324], ["N", 0.0, 0.8333, 0.2324], ["N", 1.0, 0.3333, 0.2324], ["H", 0.3333, 1.0, 0.2538], ["H", 0.1667, 0.1667, 0.2538], ["H", 0.3333, 0.5, 0.2538], ["H", 0.5, 0.8333, 0.2538], ["H", 0.6667, 0.6667, 0.2538], ["H", 0.6667, 0.1667, 0.2538], ["H", 0.8333, 0.5, 0.2538], ["H", 0.0, 0.8333, 0.2538], ["H", 1.0, 0.3333, 0.2538], ["Ca", 0.1606, 0.6992, 0.7243], ["O", 0.5397, 0.8382, 0.793], ["Zr", 0.3007, 0.954, 0.8249], ["Zr", 0.601, 0.3165, 0.7087], ["O", 0.6462, 0.9706, 0.6832], ["O", 0.3383, 0.8498, 0.6811], ["Ca", 0.6636, 0.2, 0.6485], ["Ca", 0.9844, 0.6615, 0.8073], ["Ca", 0.0926, 0.0855, 0.8247], ["O", 0.969, 0.951, 0.8642], ["O", 0.0091, 0.2118, 0.9072], ["O", 0.6522, 0.1352, 0.7953], ["O", 0.5062, 0.4985, 0.6284], ["O", 0.1344, 0.8276, 0.6307], ["Zr", 0.6516, 0.6394, 0.6549], ["O", 0.4904, 0.2314, 0.9152], ["Zr", 0.7207, 0.3202, 0.7731], ["O", 0.586, 0.6158, 0.8116], ["O", 0.6497, 0.8142, 0.632], ["O", 0.6475, 0.8158, 0.9611], ["O", 0.0132, 0.4821, 0.6312], ["O", 0.8495, 0.184, 0.6313], ["O", 0.4468, 0.731, 0.7304], ["O", 0.7742, 0.1597, 0.8548], ["O", 0.9789, 0.8662, 0.7987], ["O", 0.0093, 0.7209, 0.7528], ["Zr", 0.1345, 0.9153, 0.7675], ["O", 0.8655, 0.4324, 0.8011], ["Ca", 0.3722, 0.5242, 0.937], ["O", 0.7116, 0.7436, 0.7425], ["O", 0.509, 0.237, 0.6192], ["Zr", 0.1338, 0.1724, 0.935], ["O", 0.769, 0.964, 0.911], ["Zr", 0.8725, 0.0679, 0.8738], ["O", 0.9437, 0.1666, 0.6953], ["Zr", 0.6387, 0.4356, 0.9415], ["Ca", 0.633, 0.1919, 0.8821], ["O", 0.5077, 0.6746, 0.6798], ["Ca", 0.8374, 0.6585, 0.721], ["O", 0.7831, 0.5917, 0.8417], ["Zr", 0.7954, 0.179, 0.7192], ["O", 0.2291, 0.821, 0.793], ["O", 0.9452, 0.7266, 0.8994], ["Ca", 0.835, 0.0113, 0.6571], ["O", 0.1723, 0.3359, 0.96], ["Ca", 0.7862, 0.7956, 0.8308], ["O", 0.7966, 0.4021, 0.9053], ["O", 0.0244, 0.7251, 0.6878], ["O", 0.6726, 0.884, 0.8567], ["Ca", 0.0311, 0.3479, 0.6647], ["O", 0.3319, 0.678, 0.961], ["O", 0.8291, 0.6832, 0.6322], ["Ca", 0.4312, 0.8229, 0.8814], ["Ca", 0.9085, 0.3322, 0.9362], ["Ca", 0.1832, 0.3964, 0.8766], ["O", 0.6031, 0.167, 0.7358], ["Ca", 0.8591, 0.9499, 0.7679], ["O", 0.8034, 0.8041, 0.6822], ["Zr", 0.1103, 0.8935, 0.8816], ["O", 0.0301, 0.5314, 0.9593], ["O", 0.5326, 0.0019, 0.9112], ["O", 0.9958, 0.0044, 0.9581], ["O", 0.2874, 0.9323, 0.7368], ["O", 0.7147, 0.9886, 0.739], ["Ca", 0.8202, 0.7991, 0.9326], ["Ca", 0.4061, 0.3044, 0.6566], ["Ca", 0.5056, 0.6422, 0.7705], ["O", 0.043, 0.2319, 0.8479], ["O", 0.092, 0.0615, 0.7517], ["Zr", 0.5652, 0.4463, 0.8273], ["O", 0.2578, 0.3613, 0.6786], ["Zr", 0.3263, 0.018, 0.6974], ["O", 0.5864, 0.3527, 0.8649], ["O", 0.5519, 0.3424, 0.7924], ["O", 0.4965, 0.0098, 0.9635], ["Zr", 0.3333, 0.5258, 0.7051], ["O", 0.2994, 0.3401, 0.9073], ["O", 0.9985, 0.9956, 0.6318], ["O", 0.7914, 0.6201, 0.9604], ["O", 0.4989, 0.4613, 0.9627], ["O", 0.4875, 0.1642, 0.6758], ["O", 0.1648, 0.5371, 0.6965], ["Zr", 0.0069, 0.8466, 0.6584], ["O", 0.2562, 0.6022, 0.9051], ["Zr", 0.3653, 0.0326, 0.9348], ["O", 0.8772, 0.2912, 0.7528], ["Zr", 0.1883, 0.6843, 0.937], ["O", 0.3845, 0.2152, 0.7184], ["Ca", 0.4982, 0.9539, 0.7587], ["O", 0.2545, 0.8561, 0.9066], ["O", 0.2027, 0.8499, 0.96], ["Zr", 0.6411, 0.8214, 0.7129], ["Zr", 0.6382, 0.9783, 0.8221], ["O", 0.6534, 0.5685, 0.908], ["O", 0.6113, 0.477, 0.6818], ["O", 0.3055, 0.1462, 0.9606], ["O", 0.138, 0.8007, 0.8474], ["Ca", 0.1494, 0.6639, 0.657], ["Ca", 0.3578, 0.2599, 0.7634], ["O", 0.2711, 0.0803, 0.7969], ["Zr", 0.3775, 0.2543, 0.8811], ["O", 0.1631, 0.0219, 0.6806], ["Ca", 0.1447, 0.1792, 0.7105], ["O", 0.269, 0.076, 0.8562], ["O", 0.8083, 0.14, 0.9619], ["O", 0.2055, 0.0663, 0.909], ["O", 0.7027, 0.3277, 0.9633], ["O", 0.3358, 0.6857, 0.6308], ["O", 0.8438, 0.0264, 0.8108], ["O", 0.3735, 0.3754, 0.8486], ["O", 0.5253, 0.9895, 0.6285], ["O", 0.3323, 0.4365, 0.7416], ["Ca", 0.9064, 0.2611, 0.8157], ["O", 0.769, 0.3049, 0.6905], ["Zr", 0.4835, 0.8393, 0.6555], ["Zr", 0.7829, 0.5466, 0.8829], ["Zr", 0.6537, 0.9803, 0.9419], ["O", 0.4671, 0.9688, 0.8449], ["O", 0.7042, 0.4442, 0.7408]]}, "definitions": "The barrier for holes is the channel's valence edge less the insulator's, and that for electrons is the insulator's conduction edge less the channel's. By our own rule, the glass's valence edge passes over one filled level for every 20 anions, which in oxides usually puts it 0.2 to 0.7 eV under the highest, and with nitrogen can put it further. Its conduction edge passes over up to as many empty levels that are spread over fewer than ten atoms.", "run_times": ["r²SCAN and HSE06 on the channel's crystal (4 atoms): 11 s on 16 vCPUs (Intel Xeon).", "melt, quench and vibrations of the glass with PET-MAD, 6 runs (105 atoms): 1,659 to 1,747 s each on 4 vCPUs (AMD EPYC).", "r²SCAN relaxation of the glass in the DFT code, 6 runs (105 atoms): 138 to 1,186 s each on 16 vCPUs (AMD EPYC, Intel Xeon).", "levels of the glass in the DFT code, once with HSE06 and twice with dielectric-dependent PBE0, 6 runs (105 atoms): 215 to 471 s each on 16 vCPUs (AMD EPYC, Intel Xeon).", "melt and quench of the insulator on the channel with PET-MAD, 10 runs (287 atoms): 703 to 1,582 s each on 16 vCPUs (AMD EPYC, Intel Xeon).", "r²SCAN relaxation of the stack in the DFT code, 10 runs (377 atoms): 319 to 1,016 s each on 16 vCPUs (AMD EPYC, Intel Xeon)."]}